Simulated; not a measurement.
{"formula": "EuBiW2O9", "space_group": "Pnma", "property": "magnetic order and moments", "units": {"net spin moment": "μB per formula unit", "spin moment of Eu": "μB"}, "notes": ["An atom's calculated moment is the spin within a sphere whose radius is about 0.4 of its shortest bond. That isn't what is measured: in an ionic crystal it leaves out part of the ion's spin, a tenth in one test. So no difference from a measured moment is worked out.", "A ground state's magnetic order is among collinear orders.", "A ground state's net spin moment is of the spins alone.", "A ground state's spin moment of Eu is of the spin within an atomic sphere.", "A hybrid's magnetic order is among a few collinear orders from r²SCAN's search.", "The starting structure is a measured one from the Crystallography Open Database, with 52 atoms in the primitive cell.", "The ground states with a U are in PBE+U (U = 6.2 eV on W).", "Each ground state has the lowest of a few collinear magnetic orders, which needn't be the real crystal's.", "A method without structure_from relaxed the crystal itself. Its time sums all of its runs on this crystal, with any search of magnetic orders. A method with structure_from starts from that ground state, whose runs its time leaves out, and so does one with relaxed_again_from, which then relaxes the crystal by its own method. Runs on elements and free atoms, which many crystals share, are mostly left out too. Machines differ, so like runs' times can differ severalfold. K-points are counted before symmetry."], "notes_on_several_methods": [{"methods": ["LDA", "BLYP", "PBE", "PBEsol", "revPBE", "RPBE", "optB88-vdW", "PBE+D3", "revPBE+D3"], "note": "The ground state's runs didn't search the filling of the open d or f shell, so a state of lower energy, perhaps with a gap, may have been missed."}], "calculated": {"the local density approximation": [{"method": "LDA", "program": "our DFT code", "qualified_as": {"magnetic order": "undecided"}, "values": {"magnetic order": "ferromagnetic", "net spin moment": 6.0, "spin moment of Eu": 5.9}, "vCPU_hours": 9.0, "longest_run": "Our DFT code, LDA single point (52 atoms, 140 k-points, spin-polarised): 5.3 min on 16 vCPUs (Intel Xeon)"}], "GGAs": [{"method": "BLYP", "program": "our DFT code", "qualified_as": {"magnetic order": "undecided"}, "values": {"magnetic order": "ferromagnetic", "net spin moment": 6.02, "spin moment of Eu": 6.0}, "vCPU_hours": 8.9, "longest_run": "Our DFT code, BLYP single point (104 atoms, 60 k-points, spin-polarised): 4.7 min on 16 vCPUs (AMD EPYC)"}, {"method": "PBE", "program": "our DFT code", "qualified_as": {"magnetic order": "undecided"}, "values": {"magnetic order": "ferromagnetic", "net spin moment": 6.02, "spin moment of Eu": 5.99}, "vCPU_hours": 9.5, "longest_run": "Our DFT code, PBE single point (104 atoms, 72 k-points, spin-polarised): 4.8 min on 32 vCPUs (AMD EPYC)"}, {"method": "PBEsol", "program": "our DFT code", "qualified_as": {"magnetic order": "undecided"}, "values": {"magnetic order": "ferromagnetic", "net spin moment": 6.0, "spin moment of Eu": 5.94}, "vCPU_hours": 9.8, "longest_run": "Our DFT code, PBEsol single point (104 atoms, 96 k-points, spin-polarised): 6.7 min on 16 vCPUs (AMD EPYC)"}, {"method": "PBEsol", "program": "VASP 6.6.1", "qualified_as": {"magnetic order": "undecided", "net spin moment": "in its own antiferromagnetic order"}, "values": {"magnetic order": "antiferromagnetic", "net spin moment": 0.0, "spin moment of Eu": 5.95}}, {"method": "revPBE", "program": "our DFT code", "qualified_as": {"magnetic order": "undecided"}, "values": {"magnetic order": "ferromagnetic", "net spin moment": 6.02, "spin moment of Eu": 6.03}, "vCPU_hours": 9.5, "longest_run": "Our DFT code, revPBE single point (104 atoms, 60 k-points, spin-polarised): 5.1 min on 16 vCPUs (AMD EPYC)"}, {"method": "RPBE", "program": "our DFT code", "qualified_as": {"magnetic order": "undecided"}, "values": {"magnetic order": "ferromagnetic", "net spin moment": 6.02, "spin moment of Eu": 6.05}, "vCPU_hours": 9.6, "longest_run": "Our DFT code, RPBE single point (104 atoms, 60 k-points, spin-polarised): 6.0 min on 16 vCPUs (AMD EPYC)"}], "GGAs with dispersion forces": [{"method": "optB88-vdW", "program": "VASP 6.6.1", "qualified_as": {"magnetic order": "undecided"}, "values": {"magnetic order": "ferromagnetic", "net spin moment": 6.01, "spin moment of Eu": 5.98}}, {"method": "PBE+D3", "program": "our DFT code", "qualified_as": {"magnetic order": "undecided"}, "values": {"magnetic order": "ferromagnetic", "net spin moment": 6.01, "spin moment of Eu": 5.95}, "vCPU_hours": 12, "longest_run": "Our DFT code, PBE+D3 single point (104 atoms, 96 k-points, spin-polarised): 7.5 min on 32 vCPUs (Intel Xeon)"}, {"method": "revPBE+D3", "program": "our DFT code", "qualified_as": {"magnetic order": "undecided"}, "values": {"magnetic order": "ferromagnetic", "net spin moment": 6.01, "spin moment of Eu": 5.96}, "vCPU_hours": 11, "longest_run": "Our DFT code, revPBE+D3 single point (52 atoms, 144 k-points, spin-polarised): 4.9 min on 16 vCPUs (AMD EPYC)"}], "meta-GGAs": [{"method": "r²SCAN", "program": "our DFT code", "qualified_as": {"magnetic order": "undecided"}, "values": {"magnetic order": "ferromagnetic", "net spin moment": 6.0, "spin moment of Eu": 5.93}, "vCPU_hours": 14, "longest_run": "Our DFT code, r²SCAN single point (104 atoms, 30 k-points, spin-polarised): 5.1 min on 16 vCPUs (AMD EPYC)"}, {"method": "r²SCAN", "program": "VASP 6.6.1", "qualified_as": {"magnetic order": "undecided"}, "values": {"magnetic order": "ferromagnetic", "net spin moment": 6.0, "spin moment of Eu": 5.95}}, {"method": "r²SCAN+D3", "program": "our DFT code", "qualified_as": {"magnetic order": "undecided"}, "values": {"magnetic order": "ferromagnetic", "net spin moment": 6.0, "spin moment of Eu": 5.92}, "vCPU_hours": 11, "longest_run": "Our DFT code, r²SCAN+D3 single point (52 atoms, 128 k-points, spin-polarised): 3.8 min on 16 vCPUs (Intel Xeon)"}, {"method": "r²SCAN+D4", "program": "our DFT code", "qualified_as": {"magnetic order": "undecided"}, "values": {"magnetic order": "ferromagnetic", "net spin moment": 6.0, "spin moment of Eu": 5.92}, "vCPU_hours": 10, "longest_run": "Our DFT code, r²SCAN+D4 relaxation (52 atoms, 60 k-points, spin-polarised, 11 steps): 5.0 min on 16 vCPUs (Intel Xeon)"}, {"method": "r²SCAN+rVV10", "program": "our DFT code", "qualified_as": {"magnetic order": "undecided"}, "values": {"magnetic order": "ferromagnetic", "net spin moment": 6.0, "spin moment of Eu": 5.92}, "vCPU_hours": 12, "longest_run": "Our DFT code, r²SCAN+rVV10 single point with band energies (52 atoms, 60 k-points, bands at 70 k-points, spin-polarised): 5.0 min on 16 vCPUs (AMD EPYC)"}], "functionals with a Hubbard U": [{"method": "PBE+U", "program": "our DFT code", "qualified_as": {"magnetic order": "undecided"}, "values": {"magnetic order": "ferromagnetic", "net spin moment": 6.02, "spin moment of Eu": 5.99}, "vCPU_hours": 12, "longest_run": "Our DFT code, PBE+U single point (104 atoms, 96 k-points, spin-polarised): 9.2 min on 16 vCPUs (AMD EPYC)"}, {"method": "r²SCAN with its own U and V", "program": "our DFT code", "structure_from": "r²SCAN", "calculation": "linear response for U and V in r²SCAN", "magnetic_order_of_its_ground_state": "ferromagnetic, undecided", "values": {"spin moment of Eu": 5.93}, "vCPU_hours": 48, "longest_run": "Our DFT code, r²SCAN+U+V self-consistent Hubbard parameters by finite-difference linear response with ground states and bands (52 atoms, 8 k-points, spin-polarised): 48 min on 60 vCPUs (AMD EPYC)"}], "hybrid functionals": [{"method": "B3LYP", "program": "our DFT code", "qualified_as": {"magnetic order": "undecided"}, "values": {"magnetic order": "ferromagnetic", "net spin moment": 6.0, "spin moment of Eu": 5.89}, "vCPU_hours": 35, "longest_run": "Our DFT code, PBEsol+U search for the lowest filling of the orbitals (52 atoms, 12 k-points, spin-polarised, light settings): 11 min on 16 vCPUs (Intel Xeon)"}, {"method": "HSE06", "program": "our DFT code", "qualified_as": {"magnetic order": "undecided"}, "values": {"magnetic order": "ferromagnetic", "net spin moment": 6.0, "spin moment of Eu": 5.89}, "vCPU_hours": 51, "longest_run": "Our DFT code, HSE06 single point (52 atoms, 8 k-points, spin-polarised): 35 min on 32 vCPUs (Intel Xeon)"}, {"method": "HSE06+D3", "program": "our DFT code", "qualified_as": {"magnetic order": "undecided"}, "values": {"magnetic order": "ferromagnetic", "net spin moment": 6.0, "spin moment of Eu": 5.88}, "vCPU_hours": 42, "longest_run": "Our DFT code, HSE06+D3 single point (52 atoms, 8 k-points, spin-polarised): 20 min on 32 vCPUs (AMD EPYC)"}, {"method": "HSEsol", "program": "our DFT code", "qualified_as": {"magnetic order": "undecided"}, "values": {"magnetic order": "ferromagnetic", "net spin moment": 6.0, "spin moment of Eu": 5.88}, "vCPU_hours": 106, "longest_run": "Our DFT code, HSEsol relaxation (52 atoms, 8 k-points, spin-polarised, 7 steps): 51 min on 32 vCPUs (AMD EPYC)"}, {"method": "PBE0", "program": "our DFT code", "qualified_as": {"magnetic order": "undecided"}, "values": {"magnetic order": "ferromagnetic", "net spin moment": 6.0, "spin moment of Eu": 5.89}, "vCPU_hours": 49, "longest_run": "Our DFT code, PBE0 single point (52 atoms, 8 k-points, spin-polarised): 23 min on 32 vCPUs (AMD EPYC)"}, {"method": "r²SCAN0", "program": "our DFT code", "qualified_as": {"magnetic order": "undecided"}, "values": {"magnetic order": "ferromagnetic", "net spin moment": 6.0, "spin moment of Eu": 5.9}, "vCPU_hours": 40, "longest_run": "Our DFT code, r²SCAN0 single point (52 atoms, 8 k-points, spin-polarised): 13 min on 32 vCPUs (AMD EPYC)"}, {"method": "r²SCANh", "program": "our DFT code", "qualified_as": {"magnetic order": "undecided"}, "values": {"magnetic order": "ferromagnetic", "net spin moment": 6.0, "spin moment of Eu": 5.91}, "vCPU_hours": 32, "longest_run": "Our DFT code, r²SCANh single point (52 atoms, 8 k-points, spin-polarised): 11 min on 32 vCPUs (AMD EPYC)"}]}, "without_a_value": [{"methods": ["SCAN in VASP"], "why": "Our set-up doesn't run it."}, {"methods": ["AM05 in VASP", "BEEF-vdW in VASP", "vdW-DF2 in VASP", "rev-vdW-DF2 in VASP", "optB86b-vdW in VASP", "vdW-DF-cx in VASP", "vdW-DF3-opt2 in VASP", "rVV10 in VASP", "LAK in VASP", "r²SCAN in ABINIT", "PBE in VASP"], "why": "It gave no result. It was stopped before it finished."}, {"methods": ["revTPSS in VASP"], "why": "Our set-up doesn't run it."}, {"methods": ["MS2 in VASP"], "why": "Our set-up doesn't run it."}, {"methods": ["r²SCAN-L in VASP"], "why": "Our set-up doesn't run it."}, {"methods": ["OFR2 in VASP"], "why": "Our set-up doesn't run it."}, {"methods": ["linear response for U and V"], "why": "It ran, and gave no value of this that we count."}]}